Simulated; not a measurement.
{"formula": "TaFe4Ru", "space_group": "F-43m", "property": "electric field gradients and quadrupole couplings", "method": {"name": "r²SCAN", "program": "dft", "known_error": "In our tests on 74 crystals, none a known magnet or with a U, 83 quadrupole couplings lay typically 10% from the measured ones, but small ones can be far off, and in four salts with nearly degenerate d orbitals Fe's Mössbauer splittings were mostly 1.6 to 3 times too large."}, "notes": ["The gradients are for atoms at rest. Vzz is the tensor's principal value of largest size.", "Spin–orbit coupling is left out, which can move the gradients at and beside Ta. In our tests it moved some heavy elements' by next to nothing, and Bi's in Bi₂Se₃ by over half.", "The gradients are those of the magnetic state, whose order, uneven filling of the orbitals or slight distortion can give a site a gradient or an asymmetry that the structure's symmetry forbids. Where it makes a site's atoms differ, the largest is given.", "The remaining notes are on the crystal's structure and ground state.", "r²SCAN puts the magnetic metals Cr, Fe and Co too low in energy beside many of their compounds, so one that has been made can seem unstable, most of all where that element is among its competing phases.", "The magnetic orders were compared without spin–orbit coupling, which is strong on Ru, and can change which is lowest.", "r²SCAN can give a metal moments that are too large, or that the real one lacks, and can choose the wrong order."], "structure": {"cell": {"a": 6.791}, "sites": [["Ta", "4a", 0, 0, 0], ["Fe", "16e", 0.6248, 0.6248, 0.6248], ["Ru", "4c", 0.25, 0.25, 0.25]], "relaxed_in": "r²SCAN", "starting_structure": "a calculated one from the Alexandria database"}, "values": {"sites": {"Ta": {"Vzz_1e21_V_per_m2": 0.0}, "Fe": {"Vzz_1e21_V_per_m2": -5.15, "asymmetry": 0.0, "Vzz_axis": "along ⟨111⟩"}, "Ru": {"Vzz_1e21_V_per_m2": 0.0}}}, "ground_state": {"method": "r²SCAN", "program": "dft", "energy_above_hull_meV_per_atom": 80, "magnetic_order": "ferromagnetic"}, "notes_on_the_results": {"notes": ["Among the atoms of Fe, Vzz lies along 4 different directions.", "By Löwdin's projections, Fe's d orbitals hold 6.73 electrons, and dxy + dx²−y² − (dxz + dyz)/2 − dz² is −0.12, with z along the axis of Vzz. These counts move charge from anions to cations, so they compare only between sites with like neighbours, and to about 0.03 electron. A positive imbalance makes Vzz more positive, but uneven p orbitals, which aren't counted, often outweigh it."]}, "run_times": {"this_property": ["r²SCAN single point with electric field gradients (6 atoms, 17×17×17 k-mesh, spin-polarised): 32 s on 16 vCPUs (AMD EPYC).", "r²SCAN single point with electric field gradients (6 atoms, 13×13×13 k-mesh, spin-polarised): 63 s on 4 vCPUs (AMD EPYC).", "r²SCAN single point (6 atoms, 10×10×10 k-mesh, spin-polarised): 46 s on 4 vCPUs (AMD EPYC).", "Together these used 16 vCPU-minutes."]}}